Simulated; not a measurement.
{"formula": "BaIn2Al2", "space_group": "P4/nmm", "property": "plasma frequency and Fermi velocity", "method": {"name": "r²SCAN", "program": "The DFT code and BoltzTraP2 26.3.1", "known_error": "In our tests on 28 metals, its plasma frequencies missed the measured ones by 13% in the median and were mostly too high, most of all in the magnets Fe and FeSn, at 1.7 and 2.6 times the measured."}, "notes": ["BoltzTraP2 interpolated the bands from 9338 irreducible k-points. The sums over the Fermi surface are at 300 K, without spin–orbit coupling. The plasma frequency is Drude's, unscreened. All electrons are taken to have one mean free path λ, which isn't calculated. Correlations that make electrons heavier are left out."], "caution": "Some of these results are doubtful; see the notes after them.", "structure": {"origin_choice": 2, "cell": {"a": 4.79, "c": 11.624}, "sites": [["Ba", "2c", 0.25, 0.25, 0.2515], ["In", "2a", 0.75, 0.25, 0], ["In", "2c", 0.25, 0.25, 0.631], ["Al", "2b", 0.75, 0.25, 0.5], ["Al", "2c", 0.25, 0.25, 0.8671]], "relaxed_in": "r²SCAN", "starting_structure": "a calculated one from the Alexandria database"}, "values": {"plasma_frequency_eV": 3.76, "rms_fermi_velocity_1e5_m_per_s": 8.33, "resistivity_times_mean_free_path_1e-16_ohm_m2": 31.0, "lowest_plasma_frequency_eV": 1.84, "highest_plasma_frequency_eV": 4.42, "resistivity_times_mean_free_path_along_best_axis_1e-16_ohm_m2": 22.9, "resistivity_times_mean_free_path_along_worst_axis_1e-16_ohm_m2": 104}, "ground_state": {"method": "r²SCAN", "program": "dft", "energy_above_hull_meV_per_atom": 18, "magnetic_order": "none"}, "notes_on_the_results": {"notes": ["The plasma frequency is 4.42 eV in the ab plane and 1.84 along c, with a root mean square of 3.76. On their own k-mesh, these sums have 0.21 states per eV and atom at the Fermi level.", "The resistivity times λ is 22.9 × 10⁻¹⁶ Ω m² in the ab plane and 104 along c, with a harmonic mean of 31.0.", "These figures aren't quite converged: between the two densest k-meshes that were used, the lowest, the middle and the highest plasma frequency differ by 0.01, 0.15 and 0.15 eV, and their root mean square by 3%.", "The remaining notes are on the crystal's structure and ground state.", "Another structure of this formula, one from OQMD in space group I4/mmm, lies 11 meV per atom below the crystal."]}, "run_times": {"this_property": ["r²SCAN single point with band energies (10 atoms, 192 k-points, bands at 40 k-points): 23 s on 4 vCPUs (Intel Xeon).", "r²SCAN single point with band energies, 16 runs (10 atoms, 192 k-points): from 8 s (bands at 495 k-points) to 85 s (bands at 2,335 k-points) on 16 vCPUs, summing to 6.8 min.", "BoltzTraP2, band interpolation and Boltzmann transport, 5 runs (10 atoms): from 5 s (5 bands, 40 irreducible k-points) to 15 s (6 bands, 1,260 irreducible k-points) on 4 vCPUs (AMD EPYC), summing to 39 s.", "BoltzTraP2, band interpolation and Boltzmann transport, 2 runs (10 atoms, 6 bands): 62 s (3,410 irreducible k-points) and 6.6 min (9,338 irreducible k-points) on 32 vCPUs.", "Together these used 6.0 vCPU-hours."]}}